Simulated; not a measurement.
{"formula": "Sr3Pd8Ag", "space_group": "R3m", "property": "orbital make-up of the electronic states", "method": {"name": "r²SCAN, with Löwdin's projections of the states", "program": "our DFT code", "known_error": "In our tests on 61 crystals, our DFT code and VASP agreed within 0.05 eV on a centre and 1 point on a share nine times in ten, but another choice of orbitals often changes a share by 10 to 60% of itself, and typically moves a centre by 0.1 eV, or by 0.3 for an early metal's d and 0.7 for a metal's p."}, "notes": ["Our DFT code projects the states on free atoms' orbitals, made orthogonal by Löwdin's method, and our own script averages over energy, so counts and shares are approximate.", "A shell's centre is the mean energy of the middle 80% of its filled states, over all its element's atoms, and its marks are the means around their 10% and 90% points. Its count includes its share of the bonds, so a formally empty shell has one too.", "Energies are from the Fermi level, and states are counted down to −12 eV. A shell may have gaps between its marks, so its centre is a mean and needn't be a level. Weight in a distant band can pull a mark far out, and the centre too.", "Densities of states are of both spins, and are converged to about 5%, except beside narrow peaks and in dips. Those at the Fermi level are averaged over about 0.1 eV, so beside a steep edge they take in its tail.", "The rest of the states lies in shells that aren't named, such as most elements' outer s, or in no orbital, as between the atoms. Most metals' empty p shells aren't projected on, so their neighbours' counts and shares take in part of that weight.", "The empty d shell of Sr is projected on for the shares, and not for the counts.", "The d shell of Sr is wide enough to take in part of the neighbours' states, so its weight at the Fermi level can be too high."], "values": {"filled_shells": {"Pd 4d": {"electrons_per_atom": 9.5, "centre_eV": -2.5, "lower_mark_eV": -4.1, "upper_mark_eV": -1.1}, "Ag 4d": {"electrons_per_atom": 9.9, "centre_eV": -4.35, "lower_mark_eV": -4.7, "upper_mark_eV": -2.9}}, "states_at_the_fermi_level_per_eV_per_atom": 0.53, "mean_states_per_eV_per_atom_in_ranges_from_the_fermi_level": {"−1.5 to 0 eV": 1.08, "−0.3 to 0 eV": 0.5, "0 to 0.3 eV": 0.5, "0 to 1.5 eV": 0.32}, "shares_at_the_fermi_level_percent": {"Pd 4d": 74, "Sr 4d": 9, "the rest": 17}, "states_at_the_fermi_level_per_eV_per_atom_of_its_element": {"Sr 4d": 0.2, "Pd 4d": 0.59, "Ag 4d": 0.017}}, "structure": {"cell": {"a": 5.481, "c": 26.773}, "sites": [["Sr", "3a", 0, 0, 0], ["Sr", "3a", 0, 0, 0.1289], ["Sr", "3a", 0, 0, 0.5133], ["Pd", "3a", 0, 0, 0.317], ["Pd", "3a", 0, 0, 0.8173], ["Pd", "9b", 0.1671, 0.8329, 0.3994], ["Pd", "9b", 0.1667, 0.8333, 0.9018], ["Ag", "3a", 0, 0, 0.6362]], "relaxed_in": "r²SCAN", "starting_structure": "a calculated one from the Alexandria database"}, "ground_state": {"method": "r²SCAN", "program": "our DFT code", "energy_above_hull_meV_per_atom": 25, "magnetic_order": "none"}, "notes_on_the_results": {"notes": ["Within 1.5 eV of the Fermi level the density of states, per eV and atom and averaged over about 0.1 eV, is highest (3.25) at the lower end of that range. Within 1.5 eV of the Fermi level it is lowest (0.21) at +0.60 eV."]}, "run_times": {"this_property": ["Our DFT code, r²SCAN single point with density of states, 2 runs (12 atoms, 8×8×8 k-mesh, 14×14×14 k-mesh for the density of states): 90 s to 1.8 min each on 16 vCPUs (AMD EPYC).", "Of these, the runs added for the analysis of the shells (methods run: r²SCAN) used 24 vCPU-minutes.", "Of these, the runs added for the analysis of the Fermi level (methods run: r²SCAN) used 29 vCPU-minutes.", "A calculation may also rest on runs that weren't added for it."]}}